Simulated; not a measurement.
{"formula": "Y3GaSi3", "space_group": "Imm2", "property": "optical response and colour of a metal", "method": {"name": "r²SCAN", "program": "dft", "known_error": "In our tests on 21 metals, its reflectance near 633 nm missed the measured one by 4 percentage points in the median, but by 19 to 28 in copper, TiN and AuAl₂, and in an earlier test by 38 in VN."}, "notes": ["The spectrum is that of independent particles, without local fields or spin–orbit coupling. The free electrons' damping isn't calculated, but taken as 0.1 eV. The transitions between bands are smeared by 0.1 eV, and their lifetimes, which would smooth peaks and dips, are left out.", "A reflectance is a flat surface's at normal incidence, and the colour is that of its mirror reflection in daylight. They and ε are means over polarisations. The film is free-standing and has that mean ε, and the sunlight is AM1.5G. The sphere is far smaller than the wavelength, and a value for a range is a mean over photon energy. The dip is the lowest clear local minimum from 390 to 750 nm, and its place is only rough.", "The lowest plasmon is taken as the first energy at which ε₁ rises through zero with an ε₂ under 2, or under 5 if that zero is sharp. The strongest peak of energy loss can lie far higher. Over 8 eV ε₁ often grazes zero, so the plasmon can be many eV wide, and another zero could have counted. Its energy hasn't been tested against measurement."], "values": {"unscreened_plasma_energy_of_free_electrons_eV": 3.22, "least_unscreened_plasma_energy_over_polarisations_eV": 2.5, "polarisation_of_plasmon_and_onset": "along a", "lowest_plasmon_eV": 15.01, "interband_onset_eV": null, "reflectance_percent": {"450 nm": 46, "550 nm": 53, "633 nm": 50, "650 nm": 49}, "permittivity_at_633_nm": {"ε1": 8.8, "ε2": 21}, "dip_in_reflectance": {"wavelength_nm": 410, "reflectance_percent": 41}, "interband_ε2": {"0.5 eV": 37, "0.75 eV": 33, "1 eV": 24, "1.25 eV": 18, "1.5 eV": 15, "2 eV": 21, "3 eV": 12, "5 eV": 9.7}, "colour_CIELAB": {"L*": 77, "a*": -4, "b*": 6, "C*": 7}, "sunlight_absorbed_by_an_opaque_piece_percent": 49, "daylight_through_a_10_nm_film_percent": 22, "width_of_hyperbolic_range_eV": 0.0, "absorption_of_a_small_sphere_in_water_um2_per_um3": {"400 to 700 nm": 14, "700 to 1350 nm": 6.1}, "mean_interband_ε2_from_800_to_2500_nm": 25}, "structure": {"cell": {"a": 3.889, "b": 4.241, "c": 17.817}, "sites": [["Y", "2a", 0, 0, 0], ["Y", "2a", 0, 0, 0.3701], ["Y", "2b", 0, 0.5, 0.6806], ["Ga", "2b", 0, 0.5, 0.2506], ["Si", "2a", 0, 0, 0.5366], ["Si", "2a", 0, 0, 0.8325], ["Si", "2b", 0, 0.5, 0.1173]], "relaxed_in": "r²SCAN", "starting_structure": "a calculated one from the Alexandria database"}, "ground_state": {"method": "r²SCAN", "program": "dft", "energy_above_hull_meV_per_atom": 13, "magnetic_order": "none"}, "notes_on_the_results": {"notes": ["The free electrons' plasma energy is 3.22 eV (4.3 along a, 2.5 along b and 2.6 along c). The plasmon is given for light polarised along a, where the crystal conducts best. That polarisation's ε₁ first rises through zero at 1.30 eV, but with an ε₂ of 16 that is too damped to count as a plasmon. The lowest zero that is sharp, or has little loss, is the plasmon at 15.01 eV.", "Up to 8 eV, the mean ε₂ of the transitions between bands has a local peak of 22 at 2.1 eV. For light polarised along a, the ε₂ of the transitions between bands is already over 1 at 0.3 eV, the lowest energy that is looked at, so no onset is given. A clear window, in which it stays under 1 just above the plasmon, is looked for only where the plasmon lies under 5 eV.", "At 633 nm, depending on the polarisation, it reflects 48% along a, 49% along b and 53% along c, a contrast of 5 points.", "The absorption of a small sphere of it in water has no strong, clear peak between 0.5 and 5 eV, but rises to 53 μm² per μm³ by 5 eV. The sphere's plasmon needs ε₁ near −3.5 and a small ε₂.", "From 0.40 eV to 1.29 eV, ε₁ is negative for one polarisation and positive for another, and that is the widest of several such stretches. But to count as hyperbolic it has to be larger in size than ε₂ in both, and no such range is 0.05 eV wide. Within that stretch it comes nearest at 0.82 eV, where ε is −11 + 34i along a, −3.1 + 27i along b and 8.8 + 33i along c."]}, "run_times": {"this_property": ["r²SCAN single point with independent-particle optics (7 atoms, 432 k-points, 58 empty bands): 21 min on 4 vCPUs (AMD EPYC)."]}}